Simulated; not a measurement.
{"formula": "SrLaMgTaO6", "space_group": "Pc", "property": "point defect", "of": {"defect": "N on O's site", "site": ["O", "2a", 0.5013, 0.0345, 0.7092]}, "method": {"name": "r²SCAN supercell at one k-point, searched from several starting structures in PBEsol, relaxed in VASP, given its energies by single points in our DFT code, corrected for its size, and set against HSE06's band edges", "program": "VASP 6.6.1 for the supercells' structures, with our DFT code for their energies, our DFT code for the band edges and the permittivity, and pydefect 0.10.1 for the correction", "known_error": "Twenty-four acceptors' levels were 0.26 eV from measured ones on average, and mostly too deep; formation energies were 0.5 eV off for Schottky and Frenkel pairs, nearly all in halides, and a like calculation of neutral oxygen vacancies was 0.8 eV off. All those tests but the oxygen vacancies' had VASP's energies for the supercells, and not our DFT code's. The cells weren't relaxed again in our DFT code, which would usually change the energies only slightly. A capture's relaxation and emission peak are more sensitive to that."}, "notes": ["No charge more positive than +3 was calculated, though it may reach one, so a level may be missing, and the formation energy too high. Only the nearest neighbours are listed, so longer bonds may be left out. In such a compound of Ta, HSE06's gap may be too wide as well as too narrow, and the levels' depths err with it. The edges' error also passes into the formation energies of charged states, and of those with a shallow or localised carrier.", "The remaining notes are on the crystal's structure and ground state.", "In a wide-gap oxide of Ti, V, Nb, Ta, Mo or W, the gap in r²SCAN is typically 0 to 15% below the measured edge of absorption, by our tests."], "caution": "Some of these results are doubtful; see the notes after them.", "structure": {"cell": {"a": 5.629, "b": 5.666, "c": 9.751, "beta": 125.24}, "sites": [["Sr", "2a", 0, 0.2248, 0], ["La", "2a", 0.4856, 0.2854, 0.4982], ["Mg", "2a", 0.2448, 0.248, 0.7501], ["Ta", "2a", 0.7448, 0.247, 0.2497], ["O", "2a", 0.0004, 0.4804, 0.7882], ["O", "2a", 0.068, 0.0427, 0.2914], ["O", "2a", 0.4407, 0.4652, 0.2169], ["O", "2a", 0.5013, 0.0345, 0.7092], ["O", "2a", 0.5651, 0.2691, 0.0067], ["O", "2a", 0.9074, 0.2355, 0.4943]], "relaxed_in": "r²SCAN", "starting_structure": "a calculated one from the Materials Project"}, "values": {"host_band_gap_eV": 5.8, "stable_charges": null, "transition_levels": [{"charges": "+3/+2", "above_valence_band_eV": null, "below_conduction_band_eV": null}, {"charges": "+2/0", "above_valence_band_eV": null, "below_conduction_band_eV": null}, {"charges": "0/-1", "above_valence_band_eV": null, "below_conduction_band_eV": null}], "formation_energy_with_fermi_level_at_valence_band_top_eV": {"+3": null, "+2": null, "+1": null, "0": 2.28, "-1": 4.36}, "formation_energy_with_fermi_level_in_mid_gap_eV": 1.46, "growth_for_these_energies": {"favours_the_defect": "most", "chemical_potentials_from_elements_at_0_K_eV": {"N": -1.03, "O": -4.28}, "in_equilibrium_with": ["N₂ gas at 1000 K and 1 bar", "solid La₂O₃ from the Materials Project", "solid MgO from the Materials Project", "solid LaTaON₂ from OQMD", "solid Sr₂TaO₃N from OQMD"]}, "unpaired_electrons": {"+3": null, "+2": null, "0": 1, "-1": 0}, "capture_of_a_carrier": {"charge_before": 0, "captures": "electron", "zero_phonon_line_eV": 3.72, "relaxation_energy_eV": 1.33, "mean_phonon_energy_meV": 51, "huang_rhys_factor": null, "classical_barrier_to_nonradiative_capture_eV": null, "emission_peak_if_radiative_eV": 2.39, "emission_width_at_300_K_eV": 0.71}}, "ground_state": {"method": "r²SCAN", "program": "our DFT code", "energy_above_hull_meV_per_atom": 0, "magnetic_order": "none"}, "notes_on_the_results": {"notes": ["Charges from +3 to −1 were calculated, in a supercell of 80 atoms whose images lie 11.3 Å apart. There, at one mean-value k-point, away from Γ, VASP relaxed 20 defect structures with PBEsol, and then, with r²SCAN, the best at each charge that the defect held. A relaxation stops, often at its first step in the second functional, once it is predicted to gain under 4 meV more in the first or 8 meV in the second, and that gain is counted. One that runs out of steps may have up to 50 meV left. The size correction (after Kumagai and Oba) uses a static permittivity of 23 to 25 by axis. Of three sites it is on the one that is lowest at a charge of −1, by 0.02 and 0.05 eV in PBEsol. Its other charges were started only there, and on another site its levels may differ. Of the six sites that O has, only three were calculated.", "Aligned by the mean electrostatic potential, HSE06's valence-band top lies 0.75 eV below r²SCAN's, and its conduction-band bottom 0.41 eV above r²SCAN's, whose gap is 4.65 eV with the supercell's settings. These values leave out spin–orbit coupling, which narrows the ground state's gap by 0.04 eV. Unless it is said below, a deep level stays put while those edges move, so its depth changes by that edge's shift.", "The formation energies and levels are from single points in our DFT code with r²SCAN, at the same k-point, on the structures that VASP relaxed: the perfect cell's and the defect's at charges of +3, +2, +1, 0 and −1. The elements' energies are our DFT code's too, as the chemical potentials are. The structures, the spins, the orbitals that decide which states count and the relaxation that follows a capture are VASP's. So are r²SCAN's own gap and band edges above, and the energy by which the perfect crystal traps a carrier, which therefore compares only roughly with the energies here.", "At a charge of −1, it has 1 Ta at 1.90 Å, 1 Mg at 2.09 Å and 1 La at 2.43 Å, where O had 1 Ta at 1.99 Å, 1 Mg at 2.09 Å and 1 La at 2.46 Å. At a charge of 0, with one unpaired electron and 68% of the atoms' spin on one N, it has 1 Ta at 2.05 Å, 1 Mg at 2.13 Å and 1 La at 2.53 Å, where O had 1 Ta at 1.99 Å, 1 Mg at 2.09 Å and 1 La at 2.46 Å. At a charge of +2, with one unpaired electron and 59% of the atoms' spin on one N, it has 1 O at 1.38 Å, 1 Ta at 2.05 Å and 1 La at 2.47 Å, where O had 1 Ta at 1.99 Å, 1 Mg at 2.09 Å and 1 La at 2.46 Å (of which 1 Mg is now 3.27 Å away), and lies 1.2 Å off the site. At a charge of +3, it has 2 O at 1.43 to 1.50 Å, 1 Ta at 2.02 Å and 1 La at 2.48 Å, where O had 1 Ta at 1.99 Å, 1 Mg at 2.09 Å and 1 La at 2.46 Å (of which 1 Mg is now 3.78 Å away), and lies 1.6 Å off the site.", "At a charge of 0 the defect can capture an electron from the conduction-band bottom, which frees 3.72 eV. The atoms then move, by 3.3 amu^½ Å in mass-weighted distance, and give 1.33 eV to phonons, so the emission peaks at 2.39 eV. Of that relaxation, 0.39 eV is the correction for the cell's size, mostly for the ions' polarisation beyond it. The motion and its forces are only those within the cell. By the forces that set off that motion, the phonons' mean energy is 51 meV. That makes the band 0.62 eV wide at half its height in the cold, and 0.71 eV at 300 K. The classical barrier to capture and the Huang–Rhys factor are too sensitive to the small forces that were left on the initial structure to be given. Any error in HSE06's gap passes into these energies. Stiff modes rule the phonons' mean energy, so a Huang–Rhys factor made from it would be a lower bound. The electron is taken from its band's edge, though by this method it first traps itself in this crystal, by 0.68 eV, which would lower the zero-phonon line by as much. In our tests in GaN, this method's emission peaks were 0.15 to 0.9 eV too low.", "Much of the conduction-band bottom lies on La, whose 4f levels r²SCAN misplaces, so the defect's levels are less sure than usual.", "N₂ and O₂ are taken as no richer than at 1000 K and 1 bar, and all else is at 0 K. With the Fermi level near enough to the valence-band top, or less than 1.44 eV below the conduction-band bottom, its energy is below zero, so it would form until it had pushed the Fermi level back.", "With two or more holes, this defect may have a lower structure than the search found, since the atoms around it can then bond or move in more ways than were tried. So the values that this is likeliest to change aren't given, and the others are for the structures that were found."]}, "run_times": {"this_property": ["Our DFT code, r²SCAN single point (20 atoms, 36 k-points): 13 s on 4 vCPUs (Intel Xeon).", "Our DFT code, HSE06 single point with band energies (20 atoms, 24 k-points, bands at 2 k-points): 91 s on 16 vCPUs (AMD EPYC).", "Our DFT code, r²SCAN single point with band energies (20 atoms, 80 k-points, bands at 4 k-points): 25 s on 4 vCPUs (Intel Xeon).", "Our DFT code, r²SCAN DFPT Γ-point phonons, permittivity and Born charges with their ground state (20 atoms, 36 k-points, further k-points of its own for the field's response): 65 s on 16 vCPUs (AMD EPYC).", "pydefect, finite-size charge corrections, 24 runs: 2 to 4 s each on 4 vCPUs, summing to 55 s.", "Our DFT code, r²SCAN single point, 6 runs (80 atoms, 1 k-point): from 19 s (charged cell) to 51 s (spin-polarised) on 4 vCPUs (Intel Xeon), summing to 3.4 min.", "Its runs, timed or not, include those on the perfect crystal, and any on an element, but not those behind its hull of competing phases."]}}